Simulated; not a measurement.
{"step": "CH2OH* → CHOH* + H*", "face": "RuAl(110)", "about": "Part of a network of reactions for the thermal atomic layer deposition of RuAl on itself. The slab was cut from the crystal at rev-vdW-DF2's lattice (a = 2.993 Å), and is 6.3 Å thick, with its lowest 50% of atoms held and Al and Ru outermost. In rev-vdW-DF2 its surface energy is 42% above that of the lowest face that was tried, (100), at chemical potentials midway between those of the film's equilibria with its two neighbouring solids. In rev-vdW-DF2's tests of this slab with Cl, CO and an adatom, a finer k-mesh than the energies' moved an energy of adsorption by up to 0.007 eV (0.4%), a wider cell (where the site was the same) by 0.01 eV (0.6%), and more held layers by 0.05 eV (2.7%), where the percentages are of those energies' mean size. The clean slab has no moment in rev-vdW-DF2, but r²SCAN+rVV10 has a magnetic state that is 1 meV an atom lower, which isn't used.", "method": "Plane-wave PAW DFT in our DFT code. rev-vdW-DF2 made the structures and vibrations, from starts that learned potentials proposed, and r²SCAN+rVV10, optB88-vdW and RPBE are single points on those structures. optB88-vdW is close kin to rev-vdW-DF2, so their agreement shows little, and RPBE has no dispersion, so it binds large fragments too weakly. A star marks what is adsorbed. Each fragment is alone in its cell on a clean face, where a film that grows is crowded and rough. Energies are electronic, with no zero-point energy unless they say so. The slab is Al32Ru32, with its lowest 32 atoms held, in a cell of 1.01 nm² by 22.5 Å, with a dipole correction. Its k-mesh is 2×2 shifted for structures and 3×3 for energies, which are extrapolated from a Gaussian smearing of 0.2 eV. Each energy had a search for lower electronic states. rev-vdW-DF2's also tested for a magnet, and the other methods have spin only where it found one. Wavenumbers are with the slab held still, so by the reduced mass the stretch of a bond to one of its atoms is too low, by up to about half where that atom is much the lighter. Reactants and products are each at their lowest found, and apart, from runs that aren't among those timed here. Atoms count as bonded within 1.22 times the sum of their covalent radii plus 0.1 Å, and hollows of different stacking aren't told apart.", "search": "The learned potential PET-MAD began 18 scans and 40 guesses with the bonds half made, and refined the lowest, which it also tried at 24 other places. Another learned potential climbed from 32 copies of the lowest tops. DFT tried 2 of the lowest paths, and a lower one may exist. Moves between sites and conformers are taken to be faster than the step. One calculator jumped between all these structures, which is the likely cause of any warning on its trajectory's energy.", "known_errors": ["Against 15 barriers of small molecules on Ru, Rh, Ir and NiAl, derived from measurements (three are those of functionals that match molecular beams, one of them RPBE), the mean absolute error was 0.41 eV (46% of the mean size) in rev-vdW-DF2, 0.50 (55%) in r²SCAN+rVV10, 0.35 (39%) in optB88-vdW and 0.16 (18%) in RPBE. On average rev-vdW-DF2 put the 7 from the gas 0.56 eV (77%) too low, the 5 splittings on the surface 0.29 eV (31%) too low and the 3 recombinations 0.28 eV (22%) too high. In rev-vdW-DF2, 29 differences between them of over 0.2 eV (0.87 on average) were 58% off, and 86% had the right sign. So rev-vdW-DF2 missed our pass mark (0.2 eV and 25%, with differences under 50% off and 85% right in sign). RPBE met it. Trends between faces are barely tested. No measured case had a halogen, a precursor or a large ligand, or was on Mo or a silicide.", "A random 162 steps were searched again on PET-MAD alone, about three times as hard and from another seed. In rev-vdW-DF2 its top was over 0.1 eV lower (about 14% of a typical barrier) in 24, and that much higher in 11. Only 10 of the lower ones were converged saddles that lead to the products, and those were at most 0.5 eV lower.", "As a test of the program alone, VASP made r²SCAN+rVV10 single points on the same structures for 1099 steps of smaller fragments without spin. Its barriers differed from our DFT code's by a mean 0.004 eV (0.6% of their mean size), and by at most 0.03."], "outcome": "The top is a saddle that was converged on DFT's forces, with a negative curvature along its mode. DFT relaxations from its two sides gave the structures before and after it. Those could stop at 0.05 eV/Å, so either may be a shelf and no true minimum.", "top_above_the_reactants_eV": {"rev-vdW-DF2": 0.07, "r²SCAN+rVV10": 0.07, "optB88-vdW": 0.1, "RPBE": 0.09, "range": "0.03 eV, of values near zero (0.03 eV without RPBE)"}, "reaction_energy_eV": {"rev-vdW-DF2": -0.58, "r²SCAN+rVV10": -0.7, "optB88-vdW": -0.57, "RPBE": -0.55, "range": "0.15 eV, 25% of their mean size (0.13 eV without RPBE)", "signs": "agree"}, "rates": {"about": "By transition-state theory, at kT/h over the highest in free energy of the top and the two sides, with no tunnelling, diffusion or count of equivalent paths. Where two fragments meet, a constant is per site, and is to be multiplied by both coverages. The adsorbate's atoms vibrate harmonically on a rigid slab, with imaginary modes and those under 50 cm⁻¹ raised to that, which understates the entropy of what is loosely bound.", "°C": [200, 300, 400], "forward": {"rev-vdW-DF2_zero_point_change_to_the_top_eV": -0.09, "rev-vdW-DF2_prefactor_over_the_top_at_300_°C_per_s": "7.3e+12", "log10_rate_constant_per_s": {"rev-vdW-DF2": [13.0, 13.0, 13.0], "r²SCAN+rVV10": [13.0, 13.1, 13.1], "optB88-vdW": [12.7, 12.8, 12.8], "RPBE": [12.8, 12.8, 12.9], "range": [0.3, 0.3, 0.3], "range_without_RPBE": [0.3, 0.3, 0.3]}}, "backward": {"rev-vdW-DF2_zero_point_change_to_the_top_eV": 0.01, "rev-vdW-DF2_prefactor_over_the_top_at_300_°C_per_s": "8.2e+12", "log10_rate_constant_per_s": {"rev-vdW-DF2": [5.7, 7.0, 7.9], "r²SCAN+rVV10": [4.4, 6.0, 7.0], "optB88-vdW": [5.6, 6.9, 7.8], "RPBE": [5.8, 7.1, 8.0], "range": [1.4, 1.1, 1.0], "range_without_RPBE": [1.3, 1.0, 0.9]}}}, "in_rev-vdW-DF2": {"apart": {"CH2OH*": "C to 1 Al and 2 Ru; H to 1 Ru; O to 1 Al", "CHOH*": "C to 1 Al and 2 Ru; O to 1 Al", "H*": "H to 2 Ru"}, "along_the_path": {"before": {"eV_against_the_top_on_the_structures_mesh": -0.09, "parting_C1–H2_Å": 1.19, "bonded": "C to 1 Al and 2 Ru; H to 1 Ru; O to 1 Al"}, "top": {"eV_against_the_top_on_the_structures_mesh": 0.0, "parting_C1–H2_Å": 1.47, "bonded": "C to 1 Al and 2 Ru; H to 1 Ru; O to 1 Al"}, "after": {"eV_against_the_top_on_the_structures_mesh": -0.67, "parting_C1–H2_Å": 2.97, "bonded": "C to 1 Al and 2 Ru; H to 2 Ru; O to 1 Al"}}, "at_the_top": {"bonds_to_the_slab_Å": {"C1–Ru(s)": [2.09, 2.1], "C1–Al(s)": [2.48], "H2–Ru(s)": [1.68], "O4–Al(s)": [2.03]}, "own_bonds_Å": {"C1–H3": 1.1, "C1–O4": 1.52, "O4–H5": 0.98}, "bader_charge_e": -0.59, "bader_charges_e": {"C1": -0.04, "H2": -0.03, "H3": 0.06, "O4": -1.13, "H5": 0.55}, "work_function_eV": {"clean": 4.91, "with_it": 4.48}, "d_band_centre_of_the_bonded_atoms_when_clean_eV": -0.83, "largest_move_of_a_slab_atom_Å": 0.14, "wavenumbers_cm-1": "745i 155 186 292 381 511 567 604 652 954 1076 1212 1839 2938 3503", "structure_Å": "C1 0.00 0.00 1.56; H2 0.68 1.29 1.74; H3 -0.64 0.14 2.45; O4 1.18 -0.85 2.02; H5 0.82 -1.66 2.44; Al(s) 1.63 -1.12 0.06; Ru(s) -1.07 -1.01 0.08; Ru(s) 0.57 1.37 0.07"}}, "run_times": ["a search for a fragment's poses with the learned potential PET-MAD (69 atoms): 151 s on 16 vCPUs (Intel Xeon).", "a search for a step's saddles with the learned potential PET-MAD (69 atoms): 864 s on 16 vCPUs (AMD EPYC).", "rev-vdW-DF2 search for a saddle and its ends in our DFT code, with the learned potential PET-MAD choosing the steps (69 atoms): 288 s on 16 vCPUs (AMD EPYC).", "rev-vdW-DF2 relaxation of a slab in our DFT code (64 atoms): 22 s on 16 vCPUs (AMD EPYC).", "rev-vdW-DF2 single point on a slab in our DFT code, with a search for lower electronic states, 3 runs (64 to 69 atoms): 40 to 566 s each on 16 vCPUs (AMD EPYC, Intel Xeon).", "r²SCAN+rVV10 single point on a slab in our DFT code, with a search for lower electronic states, 2 runs (64 to 69 atoms): 60 to 300 s each on 16 vCPUs (AMD EPYC, Intel Xeon).", "optB88-vdW single point on a slab in our DFT code, with a search for lower electronic states, 2 runs (64 to 69 atoms): 33 to 61 s each on 16 vCPUs (AMD EPYC, Intel Xeon).", "RPBE single point on a slab in our DFT code, with a search for lower electronic states, 2 runs (64 to 69 atoms): 17 to 22 s each on 16 vCPUs (AMD EPYC, Intel Xeon).", "searches for saddles and their ends with a learned potential, and not DFT (69 atoms): 21 s on one shared H100.", "rev-vdW-DF2 force constants of an adsorbate by finite differences in our DFT code (69 atoms): 471 s on 16 vCPUs (Intel Xeon)."]}